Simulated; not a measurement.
{"material": "Nb₂AlC on SiGe(110)", "family": "metallic compounds on silicon and germanium", "design": {"semiconductor": "SiGe", "face": "(110)", "contact": "Nb2AlC"}, "name": "Nb₂AlC on SiGe(110)", "semiconductor": "SiGe", "semiconductor_face": "(110)", "contact": "Nb2AlC", "contact_structure": "MAX phase", "contact_space_group": "P6_3/mmc", "spin": "none, so any magnetic order is left out", "terminating_element": null, "segregated_element": null, "method": "Periodic cells of alternating semiconductor and contact, each with two interfaces and its own orientation of the contact, which takes the strain. The learned potential PET-MAD chose each cell's endings and arrangement. Our DFT code then relaxed all but the semiconductor's middle in r²SCAN (PAW, 480 eV). A barrier joins r²SCAN's Fermi level to the bulk's HSE06 band edges through the electrostatic potential in that middle, with spin–orbit coupling in the valence edge. It and the interface energy are means of the cell's two interfaces. The interface energy is against the bulk semiconductor and the strained contact, whose strain energy is the learned potential's, at the chemical potentials given, which are in the middle of any range that is left free, and against the pure element for any added atoms. That with no reservoir has each cell at the potentials that favour it least, of those that the two crystals allow. A relaxation has settled once its forces are under 0.12 eV/Å and the next step promises under 0.03 eV, or once they are under 0.35 eV/Å and two steps have gained under 0.03 eV.", "check_against_measurements": {"summary": "This method failed its comparison with measurements on such contacts. Against published barriers of 12 compound contacts on Si and Ge, half of them sputtered nitrides and most with one reading, it was 0.30 eV off (root mean square). The difference between two contacts was 0.36 eV off, which is worse than the 0.26 eV of predicting none, and had the right sign in only 7 of 18 pairs that differ by 0.2 eV or more. Three of the nitrides, including the worst miss, had an amorphous layer at the interface, which the calculation lacks, but it fails without them too. SiGe and interface energies are unchecked. So these values are this method's, and aren't known to be a real contact's.", "properties": {}}, "notes": ["with one cell, the barrier is that of the arrangement found, and another search could give a different one", "every interface is clean and at 0 K; the search lets the outer 3 to 4 Å of each crystal mix, which for a reactive metal can take up most or all of the contact, as that may be only 11 Å thick", "the search is short and can miss the lowest arrangement, and the barriers have no image lowering or band bending", "the k-mesh is shifted to leave out the zone's centre, so states at a band's very edge aren't sampled; a negative barrier means that the Fermi level lies in the band, and its size is rough", "VASP supplied the band edges' small steps from the k-mesh to the true extrema, and the spin–orbit shift", "SiGe is an ordered crystal, which stands for the alloy with equal parts"], "electron_barrier_eV": 0.51, "hole_barrier_eV": 0.52, "hse06_band_gap_eV": 1.03, "interface_energy_J_per_m2": 0.26, "interface_energy_with_no_reservoir_J_per_m2": 1.13, "values_are": "means over the cells", "cells_without_a_result": 0, "barrier_standard_error_eV": 0.14, "barrier_standard_error_is": "from the 0.14 eV by which such a contact's cells usually scatter", "chemical_potentials_against_the_elements_eV": {"Si": 0.01, "Ge": 0.01, "Nb": -0.41, "Al": -0.84, "C": -0.84}, "cells": [{"contact_face": "(0001)", "contact_strains_percent": [3.1, 1.0], "area_angstrom2": 87.0, "formula": "C40Al30Ge52Nb81Si52", "electron_barrier_eV": 0.51, "hole_barrier_eV": 0.52, "interface_energy_J_per_m2": 0.26, "rough_electron_barriers_at_the_semiconductors_upper_and_lower_faces_from_the_field_in_its_middle_eV": [0.59, 0.43], "k_mesh": [6, 2, 1], "largest_force_eV_per_angstrom": 0.095, "relaxation_settled": true, "thickest_mixed_layer_angstrom": 0.4, "contact_atoms": 151, "contact_atoms_over_3.6_angstrom_from_the_semiconductors": 117, "structure_from_the_learned_potential": {"lattice_angstrom": [[0.0, 5.545, 0.0], [-15.682, 0.0, 0.0], [-3.035, -2.702, 51.009]], "species": ["Nb", "Nb", "Nb", "Nb", "Nb", "Nb", "Nb", "Nb", "Nb", "Nb", "C", "C", "C", "C", "C", "C", "C", "C", "C", "C", "Nb", "Nb", "Nb", "Nb", "Nb", "Nb", "Nb", "Nb", "Nb", "Nb", "Si", "Si", "Ge", "Si", "Si", "Ge", "Ge", "Ge", "Nb", "Ge", "Si", "Ge", "Si", "Ge", "Si", "Si", "Ge", "Si", "Si", "Ge", "Ge", "Si", "Si", "Ge", "Ge", "Si", "Si", "Si", "Si", "Ge", "Ge", "Ge", "Ge", "Si", "Si", "Si", "Si", "Ge", "Ge", "Ge", "Ge", "Si", "Si", "Si", "Si", "Ge", "Ge", "Ge", "Ge", "Si", "Si", "Si", "Si", "Ge", "Ge", "Ge", "Ge", "Si", "Si", "Si", "Si", "Ge", "Ge", "Ge", "Ge", "Si", "Si", "Si", "Si", "Ge", "Ge", "Ge", "Ge", "Si", "Si", "Si", "Si", "Ge", "Ge", "Ge", "Ge", "Ge", "Si", "Si", "Ge", "Ge", "Ge", "Si", "Si", "Si", "Si", "Ge", "Ge", "Ge", "Ge", "Si", "Si", "Ge", "Ge", "Si", "Si", "Si", "Si", "Ge", "Ge", "Nb", "Nb", "Nb", "Nb", "Nb", "Nb", "Nb", "Nb", "Nb", "Nb", "C", "C", "C", "C", "C", "C", "C", "C", "C", "C", "Nb", "Nb", "Nb", "Nb", "Nb", "Nb", "Nb", "Nb", "Nb", "Nb", "Al", "Al", "Al", "Al", "Al", "Al", "Al", "Al", "Al", "Al", "Nb", "Nb", "Nb", "Nb", "Nb", "Nb", "Nb", "Nb", "Nb", "Nb", "C", "C", "C", "C", "C", "C", "C", "C", "C", "C", "Nb", "Nb", "Nb", "Nb", "Nb", "Nb", "Nb", "Nb", "Nb", "Nb", "Al", "Al", "Al", "Al", "Al", "Al", "Al", "Al", "Al", "Al", "Nb", "Nb", "Nb", "Nb", "Nb", "Nb", "Nb", "Nb", "Nb", "Nb", "C", "C", "C", "C", "C", "C", "C", "C", "C", "C", "Nb", "Nb", "Nb", "Nb", "Nb", "Nb", "Nb", "Nb", "Nb", "Nb", "Al", "Al", "Al", "Al", "Al", "Al", "Al", "Al", "Al", "Al"], "cartesian_positions_angstrom": [[-14.216, 5.207, -16.512], [-12.633, 2.418, -16.49], [-3.244, 2.39, -16.481], [-0.111, 2.421, -16.486], [-1.668, 5.182, -16.48], [-11.067, 5.182, -16.47], [-4.829, 5.154, -16.454], [-6.403, 2.37, -16.426], [-9.487, 2.381, -16.415], [-7.956, 5.138, -16.395], [-14.222, 1.507, -15.318], [-3.242, 4.24, -15.306], [-0.108, 4.266, -15.309], [-1.639, 1.51, -15.282], [-12.656, 4.295, -15.291], [-4.796, 1.429, -15.252], [-11.107, 1.446, -15.247], [-6.381, 4.226, -15.201], [-9.524, 4.242, -15.192], [-7.937, 1.421, -15.163], [-11.11, 3.313, -14.104], [-14.22, 3.374, -14.118], [-4.782, 3.264, -14.064], [-12.699, 0.576, -14.049], [-3.164, 0.559, -14.04], [-0.049, 0.561, -14.006], [-1.703, 3.372, -14.004], [-9.561, 0.568, -13.965], [-6.333, 0.537, -13.97], [-7.912, 3.262, -13.942], [-6.303, 2.408, -12.082], [-14.286, 1.846, -12.056], [-11.189, 4.85, -12.016], [-1.198, 1.824, -12.001], [-9.709, 2.657, -11.976], [-3.611, 4.492, -11.96], [-15.652, 4.083, -11.928], [-8.264, 4.864, -11.905], [-3.876, 1.774, -11.699], [-13.756, 1.195, -9.826], [-11.656, 0.078, -9.83], [-5.926, 1.503, -9.802], [-3.939, 5.489, -9.814], [-9.783, 1.594, -9.77], [-15.661, 5.256, -9.802], [-7.877, 0.137, -9.747], [-1.868, 1.214, -9.725], [-13.698, 2.696, -7.916], [-1.942, 2.708, -7.849], [-11.768, 4.176, -7.893], [-7.847, 4.238, -7.824], [-5.909, 2.83, -7.831], [-9.796, 2.865, -7.797], [-3.907, 4.122, -7.838], [-15.659, 4.034, -7.79], [-11.768, -0.011, -5.898], [-7.841, 0.041, -5.856], [-3.921, -0.002, -5.888], [0.017, -0.021, -5.895], [-13.706, 1.381, -5.896], [-9.812, 1.402, -5.887], [-5.874, 1.407, -5.888], [-1.955, 1.36, -5.871], [-9.802, 2.772, -3.921], [-5.881, 2.772, -3.921], [-1.96, 2.772, -3.921], [-13.722, 2.772, -3.921], [-11.762, 4.158, -3.921], [-7.841, 4.158, -3.921], [-3.921, 4.158, -3.921], [0.0, 4.158, -3.921], [-7.841, 0.0, -1.96], [-3.921, 0.0, -1.96], [0.0, 0.0, -1.96], [-11.762, 0.0, -1.96], [-9.802, 1.386, -1.96], [-5.881, 1.386, -1.96], [-1.96, 1.386, -1.96], [-13.722, 1.386, -1.96], [-5.881, 2.772, 0.0], [-1.96, 2.772, 0.0], [-13.722, 2.772, 0.0], [-9.802, 2.772, 0.0], [-7.841, 4.158, 0.0], [-3.921, 4.158, 0.0], [0.0, 4.158, 0.0], [-11.762, 4.158, 0.0], [-3.921, 0.0, 1.96], [0.0, 0.0, 1.96], [-11.762, 0.0, 1.96], [-7.841, 0.0, 1.96], [-5.881, 1.386, 1.96], [-1.96, 1.386, 1.96], [-13.722, 1.386, 1.96], [-9.802, 1.386, 1.96], [-1.96, 2.772, 3.921], [-13.722, 2.772, 3.921], [-9.802, 2.772, 3.921], [-5.881, 2.772, 3.921], [-3.921, 4.158, 3.921], [0.0, 4.158, 3.921], [-11.762, 4.158, 3.921], [-7.841, 4.158, 3.921], [-0.003, 0.042, 5.854], [-11.763, -0.013, 5.897], [-7.844, -0.022, 5.893], [-3.924, -0.013, 5.897], [-1.972, 1.404, 5.891], [-13.713, 1.404, 5.891], [-9.814, 1.366, 5.882], [-5.87, 1.367, 5.882], [-7.845, 4.002, 7.762], [-13.735, 2.851, 7.816], [-1.956, 2.851, 7.818], [-15.686, 4.238, 7.817], [-11.759, 4.167, 7.887], [-3.93, 4.167, 7.886], [-9.825, 2.696, 7.883], [-5.866, 2.696, 7.883], [-15.687, 0.186, 9.708], [-7.847, 5.259, 9.737], [-5.948, 1.199, 9.776], [-9.743, 1.203, 9.777], [-13.734, 1.573, 9.811], [-1.955, 1.571, 9.812], [-11.835, 0.067, 9.832], [-3.856, 5.608, 9.833], [-15.668, 4.795, 11.836], [-7.844, 4.123, 11.875], [-13.871, 2.727, 11.961], [-1.814, 2.715, 11.966], [-6.563, 1.893, 11.971], [-9.12, 1.886, 11.974], [-12.052, 4.75, 12.011], [-3.624, 4.744, 12.01], [-14.073, 0.624, 13.908], [-1.606, 0.622, 13.908], [-15.681, 3.322, 13.917], [-7.839, 0.616, 13.937], [-10.901, 0.653, 14.002], [-4.776, 0.649, 14.005], [-6.252, 3.45, 14.006], [-9.428, 3.448, 14.005], [-12.519, 3.362, 14.084], [-3.156, 3.361, 14.087], [-15.682, 1.483, 15.121], [-14.112, 4.31, 15.147], [-1.567, 4.311, 15.148], [-12.525, 1.489, 15.194], [-3.153, 1.488, 15.194], [-6.293, 1.583, 15.248], [-9.385, 1.584, 15.248], [-10.968, 4.37, 15.247], [-7.84, 4.326, 15.253], [-4.711, 4.368, 15.249], [-15.679, 5.208, 16.349], [-14.133, 2.439, 16.372], [-1.542, 2.438, 16.373], [-12.558, 5.242, 16.42], [-3.118, 5.241, 16.422], [-7.838, 2.488, 16.435], [-4.693, 2.482, 16.432], [-10.984, 2.482, 16.432], [-9.397, 5.271, 16.448], [-6.279, 5.271, 16.448], [-14.15, 0.627, 18.616], [-12.587, 3.38, 18.624], [-1.536, 0.627, 18.616], [-15.684, 3.39, 18.608], [-4.688, 0.641, 18.636], [-3.099, 3.381, 18.625], [-7.843, 0.656, 18.649], [-6.263, 3.414, 18.641], [-10.999, 0.639, 18.635], [-9.422, 3.414, 18.641], [-14.122, 2.468, 20.843], [-12.556, 5.242, 20.836], [-1.563, 2.468, 20.844], [-15.684, 5.239, 20.842], [-4.697, 2.475, 20.84], [-3.128, 5.243, 20.836], [-7.842, 2.48, 20.842], [-6.269, 5.25, 20.84], [-10.987, 2.474, 20.839], [-9.415, 5.25, 20.84], [-15.684, 1.538, 22.062], [-14.117, 4.313, 22.058], [-3.134, 1.543, 22.055], [-1.568, 4.314, 22.059], [-6.271, 1.55, 22.053], [-4.701, 4.321, 22.052], [-9.414, 1.55, 22.052], [-7.842, 4.324, 22.053], [-12.551, 1.541, 22.054], [-10.984, 4.319, 22.052], [-14.115, 0.613, 23.27], [-12.547, 3.387, 23.267], [-1.569, 0.614, 23.271], [-15.683, 3.386, 23.271], [-4.703, 0.618, 23.266], [-3.136, 3.389, 23.268], [-7.841, 0.621, 23.265], [-6.271, 3.393, 23.265], [-10.98, 0.617, 23.265], [-9.411, 3.392, 23.264], [-14.116, 2.455, 25.482], [-12.546, 5.227, 25.48], [-1.572, 2.458, 25.484], [-15.685, 5.228, 25.484], [-4.707, 2.46, 25.482], [-3.14, 5.231, 25.484], [-7.84, 2.458, 25.479], [-6.274, 5.231, 25.481], [-10.976, 2.456, 25.478], [-9.408, 5.229, 25.478], [-14.111, 0.613, 27.692], [-12.543, 3.383, 27.689], [-1.565, 0.618, 27.697], [-15.679, 3.388, 27.696], [-4.705, 0.617, 27.696], [-3.135, 3.39, 27.697], [-7.84, 0.612, 27.694], [-6.274, 3.387, 27.696], [-10.974, 0.611, 27.689], [-9.407, 3.383, 27.691], [-15.677, 1.545, 28.91], [-14.109, 4.312, 28.906], [-3.136, 1.547, 28.909], [-1.564, 4.319, 28.911], [-6.278, 1.541, 28.91], [-4.708, 4.318, 28.91], [-9.41, 1.536, 28.905], [-7.844, 4.31, 28.909], [-12.542, 1.538, 28.902], [-10.975, 4.307, 28.901], [-14.101, 2.467, 30.12], [-12.536, 5.237, 30.115], [-1.562, 2.474, 30.121], [-15.671, 5.244, 30.12], [-4.708, 2.471, 30.117], [-3.135, 5.246, 30.118], [-7.848, 2.463, 30.123], [-6.279, 5.239, 30.123], [-10.975, 2.462, 30.118], [-9.413, 5.234, 30.119], [-14.068, 0.616, 32.336], [-12.515, 3.402, 32.346], [-1.562, 0.638, 32.316], [-15.657, 3.411, 32.321], [-4.72, 0.645, 32.323], [-3.155, 3.418, 32.316], [-7.879, 0.611, 32.34], [-6.296, 3.39, 32.33], [-10.984, 0.619, 32.353], [-9.443, 3.385, 32.349]]}, "structure_relaxed_in_r2scan": {"lattice_angstrom": [[0.0, 5.545, 0.0], [-15.682, 0.0, 0.0], [-2.96, -2.68, 51.055]], "species": ["Nb", "Nb", "Nb", "Nb", "Nb", "Nb", "Nb", "Nb", "Nb", "Nb", "C", "C", "C", "C", "C", "C", "C", "C", "C", "C", "Nb", "Nb", "Nb", "Nb", "Nb", "Nb", "Nb", "Nb", "Nb", "Nb", "Si", "Si", "Ge", "Si", "Si", "Ge", "Ge", "Ge", "Nb", "Ge", "Si", "Ge", "Si", "Ge", "Si", "Si", "Ge", "Si", "Si", "Ge", "Ge", "Si", "Si", "Ge", "Ge", "Si", "Si", "Si", "Si", "Ge", "Ge", "Ge", "Ge", "Si", "Si", "Si", "Si", "Ge", "Ge", "Ge", "Ge", "Si", "Si", "Si", "Si", "Ge", "Ge", "Ge", "Ge", "Si", "Si", "Si", "Si", "Ge", "Ge", "Ge", "Ge", "Si", "Si", "Si", "Si", "Ge", "Ge", "Ge", "Ge", "Si", "Si", "Si", "Si", "Ge", "Ge", "Ge", "Ge", "Si", "Si", "Si", "Si", "Ge", "Ge", "Ge", "Ge", "Ge", "Si", "Si", "Ge", "Ge", "Ge", "Si", "Si", "Si", "Si", "Ge", "Ge", "Ge", "Ge", "Si", "Si", "Ge", "Ge", "Si", "Si", "Si", "Si", "Ge", "Ge", "Nb", "Nb", "Nb", "Nb", "Nb", "Nb", "Nb", "Nb", "Nb", "Nb", "C", "C", "C", "C", "C", "C", "C", "C", "C", "C", "Nb", "Nb", "Nb", "Nb", "Nb", "Nb", "Nb", "Nb", "Nb", "Nb", "Al", "Al", "Al", "Al", "Al", "Al", "Al", "Al", "Al", "Al", "Nb", "Nb", "Nb", "Nb", "Nb", "Nb", "Nb", "Nb", "Nb", "Nb", "C", "C", "C", "C", "C", "C", "C", "C", "C", "C", "Nb", "Nb", "Nb", "Nb", "Nb", "Nb", "Nb", "Nb", "Nb", "Nb", "Al", "Al", "Al", "Al", "Al", "Al", "Al", "Al", "Al", "Al", "Nb", "Nb", "Nb", "Nb", "Nb", "Nb", "Nb", "Nb", "Nb", "Nb", "C", "C", "C", "C", "C", "C", "C", "C", "C", "C", "Nb", "Nb", "Nb", "Nb", "Nb", "Nb", "Nb", "Nb", "Nb", "Nb", "Al", "Al", "Al", "Al", "Al", "Al", "Al", "Al", "Al", "Al"], "cartesian_positions_angstrom": [[-14.302, 5.162, -16.512], [-12.705, 2.38, -16.508], [-3.289, 2.343, -16.492], [-0.194, 2.362, -16.511], [-1.733, 5.135, -16.469], [-11.145, 5.134, -16.478], [-4.884, 5.11, -16.492], [-6.472, 2.32, -16.477], [-9.562, 2.331, -16.44], [-8.03, 5.079, -16.44], [-14.299, 1.463, -15.307], [-3.298, 4.159, -15.288], [-0.183, 4.236, -15.284], [-1.716, 1.466, -15.24], [-12.721, 4.221, -15.28], [-4.88, 1.394, -15.292], [-11.149, 1.412, -15.242], [-6.455, 4.17, -15.235], [-9.585, 4.188, -15.203], [-7.998, 1.392, -15.201], [-11.143, 3.264, -14.044], [-14.288, 3.308, -14.148], [-4.859, 3.198, -14.074], [-12.74, 0.516, -14.063], [-3.29, 0.512, -14.058], [-0.121, 0.579, -13.985], [-1.73, 3.311, -13.99], [-9.594, 0.516, -13.98], [-6.411, 0.473, -14.017], [-7.972, 3.242, -13.932], [-6.404, 2.214, -12.089], [-14.175, 1.771, -12.07], [-11.48, 4.852, -12.032], [-1.118, 1.922, -11.917], [-9.759, 2.342, -12.046], [-3.681, 4.457, -11.981], [-15.593, 4.09, -11.896], [-8.013, 5.015, -12.014], [-3.869, 1.772, -11.737], [-13.736, 1.241, -9.788], [-11.668, 0.038, -9.79], [-5.945, 1.499, -9.796], [-3.941, 5.515, -9.818], [-9.78, 1.526, -9.777], [-15.627, 5.295, -9.773], [-7.867, 0.089, -9.746], [-1.851, 1.24, -9.718], [-13.705, 2.712, -7.873], [-1.943, 2.725, -7.838], [-11.758, 4.15, -7.863], [-7.846, 4.197, -7.825], [-5.892, 2.821, -7.822], [-9.792, 2.82, -7.8], [-3.908, 4.141, -7.842], [-15.663, 4.056, -7.778], [-11.765, -0.016, -5.891], [-7.835, 0.022, -5.871], [-3.915, -0.002, -5.885], [0.015, -0.012, -5.886], [-13.703, 1.377, -5.88], [-9.806, 1.383, -5.878], [-5.873, 1.396, -5.884], [-1.96, 1.366, -5.868], [-9.802, 2.772, -3.921], [-5.881, 2.772, -3.921], [-1.96, 2.772, -3.921], [-13.722, 2.772, -3.921], [-11.762, 4.158, -3.921], [-7.841, 4.158, -3.921], [-3.921, 4.158, -3.921], [0.0, 4.158, -3.921], [-7.841, 0.0, -1.96], [-3.921, 0.0, -1.96], [0.0, 0.0, -1.96], [-11.762, 0.0, -1.96], [-9.802, 1.386, -1.96], [-5.881, 1.386, -1.96], [-1.96, 1.386, -1.96], [-13.722, 1.386, -1.96], [-5.881, 2.772, 0.0], [-1.96, 2.772, 0.0], [-13.722, 2.772, 0.0], [-9.802, 2.772, 0.0], [-7.841, 4.158, 0.0], [-3.921, 4.158, 0.0], [0.0, 4.158, 0.0], [-11.762, 4.158, 0.0], [-3.921, 0.0, 1.96], [0.0, 0.0, 1.96], [-11.762, 0.0, 1.96], [-7.841, 0.0, 1.96], [-5.881, 1.386, 1.96], [-1.96, 1.386, 1.96], [-13.722, 1.386, 1.96], [-9.802, 1.386, 1.96], [-1.96, 2.772, 3.921], [-13.722, 2.772, 3.921], [-9.802, 2.772, 3.921], [-5.881, 2.772, 3.921], [-3.921, 4.158, 3.921], [0.0, 4.158, 3.921], [-11.762, 4.158, 3.921], [-7.841, 4.158, 3.921], [0.003, 0.042, 5.853], [-11.751, -0.014, 5.892], [-7.838, -0.018, 5.893], [-3.923, -0.01, 5.891], [-1.967, 1.399, 5.879], [-13.706, 1.395, 5.878], [-9.81, 1.37, 5.88], [-5.867, 1.37, 5.881], [-7.836, 4.021, 7.776], [-13.731, 2.848, 7.79], [-1.938, 2.856, 7.79], [-15.672, 4.229, 7.803], [-11.755, 4.164, 7.875], [-3.919, 4.165, 7.874], [-9.814, 2.707, 7.872], [-5.858, 2.704, 7.874], [-15.678, 0.148, 9.693], [-7.84, 5.304, 9.736], [-5.918, 1.217, 9.786], [-9.761, 1.22, 9.784], [-13.752, 1.558, 9.763], [-1.921, 1.556, 9.758], [-11.863, 0.064, 9.807], [-3.811, 5.609, 9.808], [-15.682, 4.993, 11.945], [-7.841, 4.15, 11.899], [-13.861, 2.41, 12.014], [-1.824, 2.393, 12.014], [-6.56, 1.921, 11.971], [-9.129, 1.917, 11.975], [-12.22, 4.864, 12.028], [-3.442, 4.857, 12.026], [-14.092, 0.579, 13.923], [-1.584, 0.572, 13.924], [-15.679, 3.291, 13.917], [-7.835, 0.633, 13.965], [-10.915, 0.598, 14.049], [-4.76, 0.588, 14.048], [-6.307, 3.38, 14.095], [-9.371, 3.38, 14.097], [-12.524, 3.327, 14.057], [-3.151, 3.32, 14.057], [-15.68, 1.468, 15.154], [-14.109, 4.255, 15.179], [-1.565, 4.25, 15.178], [-12.528, 1.473, 15.214], [-3.148, 1.467, 15.217], [-6.29, 1.555, 15.288], [-9.383, 1.556, 15.29], [-10.962, 4.31, 15.252], [-7.838, 4.311, 15.304], [-4.712, 4.307, 15.251], [-15.679, 5.168, 16.389], [-14.124, 2.398, 16.42], [-1.552, 2.396, 16.423], [-12.552, 5.215, 16.458], [-3.122, 5.21, 16.46], [-7.836, 2.438, 16.535], [-4.697, 2.45, 16.483], [-10.979, 2.452, 16.484], [-9.398, 5.242, 16.49], [-6.273, 5.241, 16.491], [-14.145, 0.586, 18.641], [-12.578, 3.363, 18.654], [-1.529, 0.586, 18.642], [-15.678, 3.369, 18.634], [-4.679, 0.606, 18.673], [-3.097, 3.361, 18.655], [-7.835, 0.603, 18.696], [-6.232, 3.394, 18.683], [-10.992, 0.609, 18.672], [-9.439, 3.395, 18.683], [-14.12, 2.422, 20.857], [-12.555, 5.198, 20.856], [-1.554, 2.422, 20.857], [-15.678, 5.192, 20.862], [-4.683, 2.433, 20.866], [-3.117, 5.197, 20.856], [-7.835, 2.442, 20.865], [-6.257, 5.209, 20.872], [-10.989, 2.433, 20.865], [-9.413, 5.21, 20.872], [-15.678, 1.505, 22.092], [-14.114, 4.277, 22.09], [-3.122, 1.509, 22.091], [-1.559, 4.278, 22.091], [-6.262, 1.519, 22.09], [-4.689, 4.289, 22.093], [-9.409, 1.519, 22.089], [-7.835, 4.292, 22.092], [-12.551, 1.508, 22.089], [-10.983, 4.288, 22.09], [-14.114, 0.591, 23.321], [-12.55, 3.365, 23.319], [-1.559, 0.593, 23.323], [-15.678, 3.363, 23.325], [-4.69, 0.598, 23.318], [-3.122, 3.368, 23.322], [-7.835, 0.6, 23.315], [-6.262, 3.371, 23.316], [-10.981, 0.596, 23.316], [-9.408, 3.37, 23.314], [-14.111, 2.42, 25.52], [-12.542, 5.195, 25.517], [-1.561, 2.422, 25.522], [-15.678, 5.194, 25.523], [-4.697, 2.429, 25.518], [-3.129, 5.2, 25.521], [-7.836, 2.427, 25.514], [-6.268, 5.201, 25.516], [-10.971, 2.425, 25.515], [-9.404, 5.197, 25.515], [-14.105, 0.596, 27.718], [-12.537, 3.365, 27.713], [-1.56, 0.599, 27.722], [-15.673, 3.37, 27.722], [-4.704, 0.599, 27.716], [-3.131, 3.372, 27.718], [-7.841, 0.597, 27.713], [-6.274, 3.371, 27.714], [-10.97, 0.594, 27.71], [-9.405, 3.367, 27.714], [-15.673, 1.518, 28.951], [-14.106, 4.284, 28.946], [-3.13, 1.52, 28.943], [-1.559, 4.292, 28.95], [-6.275, 1.515, 28.943], [-4.703, 4.29, 28.943], [-9.407, 1.51, 28.945], [-7.841, 4.284, 28.947], [-12.54, 1.512, 28.942], [-10.971, 4.28, 28.942], [-14.101, 2.432, 30.18], [-12.536, 5.2, 30.169], [-1.563, 2.439, 30.176], [-15.671, 5.211, 30.18], [-4.705, 2.433, 30.163], [-3.136, 5.211, 30.171], [-7.844, 2.426, 30.179], [-6.277, 5.204, 30.174], [-10.976, 2.424, 30.175], [-9.412, 5.198, 30.178], [-14.066, 0.603, 32.377], [-12.519, 3.388, 32.388], [-1.554, 0.623, 32.363], [-15.665, 3.384, 32.366], [-4.714, 0.627, 32.368], [-3.157, 3.397, 32.361], [-7.85, 0.589, 32.377], [-6.266, 3.367, 32.367], [-10.984, 0.597, 32.383], [-9.425, 3.361, 32.381]]}}], "notes_on_the_results": {"notes": ["the search could add or remove atoms at the chemical potentials given, as if from a reservoir, and the interface energy includes what that gained; had the two crystals been their only source, with pure elements left over, the same cells would give 1.13 J/m², or less if those elements reacted in turn"]}, "run_times": ["structure search with the learned potential PET-MAD, 3 runs (200 to 272 atoms): 780 to 1,218 s each on 16 vCPUs (AMD EPYC).", "r²SCAN relaxation in our DFT code (255 atoms): 791 s on 60 vCPUs (Intel Xeon).", "r²SCAN single point in our DFT code (255 atoms): 793 s on 60 vCPUs (Intel Xeon)."]}